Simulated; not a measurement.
{"material": "amorphous Zn₆₉Ga₂₂In₉ oxide", "nominal_atomic_percent": {"Ga": 10.21, "In": 4.18, "O": 53.6, "Zn": 32.02}, "how_its_cells_were_made": "The learned potential PET-MAD-S 1.6 cooled 6 melts of about 98 atoms (starting temperature 2700 to 3100 K) at 58 to 68 K/ps, with its pressure corrected to DFT's, to 45% of their starting temperature, and then to 300 K in a few ps. VASP, in r²SCAN+rVV10 without spin, then relaxed each glass's atoms and volume at 0 K. Springs kept the hot anions from pairing. So fast a quench leaves more disorder than a real glass has, and the composition may really crystallise or unmix.", "cell": "Number 3 of 6. One cell's values scatter about the glass's.", "atoms_in_the_cell": {"Ga": 10, "In": 4, "O": 52, "Zn": 31}, "structure": {"method": "A learned potential's quench, last relaxed in r²SCAN+rVV10 by our DFT code.", "cubic_cell_side_angstrom": 10.598, "positions_angstrom": {"Ga": [[8.6, 2.74, 3.48], [2.46, 1.12, 3.08], [2.89, 1.66, 8.43], [9.09, 6.44, 6.21], [2.43, 5.98, 1.31], [5.22, 1.56, 4.13], [10.09, 9.16, 10.23], [5.79, 0.87, 7.14], [4.68, 6.65, 5.02], [2.93, 8.15, 10.32]], "In": [[1.39, 7.36, 4.19], [4.82, 0.67, 0.01], [4.81, 3.91, 6.7], [2.63, 4.14, 4.25]], "O": [[6.88, 5.48, 0.37], [1.44, 5.55, 8.33], [9.0, 8.19, 6.62], [1.64, 8.57, 6.2], [10.46, 1.93, 0.22], [8.47, 6.21, 4.46], [1.26, 9.52, 9.82], [6.65, 9.88, 7.23], [5.14, 2.75, 0.5], [8.55, 3.61, 5.1], [5.94, 5.55, 6.01], [6.44, 2.57, 7.11], [9.76, 1.25, 3.53], [5.35, 6.02, 3.45], [9.88, 3.97, 2.7], [2.2, 2.86, 2.55], [1.68, 10.47, 1.98], [2.07, 0.58, 4.75], [7.37, 7.73, 1.71], [10.02, 4.83, 0.15], [2.96, 3.33, 7.69], [3.15, 5.74, 5.63], [4.03, 9.44, 0.48], [4.42, 3.14, 4.73], [7.26, 3.81, 2.61], [2.85, 1.6, 10.29], [3.28, 8.12, 8.49], [8.4, 5.33, 7.51], [0.3, 6.13, 5.64], [6.65, 7.69, 8.8], [9.31, 9.89, 1.15], [3.19, 8.34, 3.8], [1.87, 5.69, 3.02], [7.02, 1.5, 3.78], [1.42, 7.25, 0.43], [3.98, 6.78, 0.72], [9.99, 2.9, 7.81], [9.4, 7.6, 9.63], [4.27, 0.78, 2.7], [7.47, 9.37, 3.92], [5.07, 4.85, 8.63], [6.76, 0.47, 0.82], [0.99, 3.42, 5.33], [4.93, 0.36, 5.52], [7.82, 2.82, 10.33], [9.71, 0.4, 6.07], [9.15, 10.39, 9.07], [4.51, 0.7, 8.46], [10.34, 8.59, 3.8], [1.54, 0.73, 7.67], [4.78, 8.23, 5.97], [2.3, 4.46, 0.28]], "Zn": [[0.98, 3.96, 7.21], [1.27, 0.64, 0.2], [8.37, 0.32, 4.67], [10.16, 4.69, 4.47], [8.12, 8.94, 8.14], [8.45, 4.7, 1.29], [5.7, 6.51, 1.63], [6.92, 5.0, 4.24], [1.94, 9.48, 7.96], [0.53, 3.49, 1.31], [7.33, 9.63, 1.89], [0.44, 1.56, 5.18], [8.63, 0.99, 0.04], [6.23, 3.96, 9.93], [6.26, 9.29, 5.35], [2.0, 6.75, 6.95], [0.22, 6.24, 9.74], [10.37, 9.2, 5.77], [10.47, 10.21, 2.67], [10.18, 0.94, 7.91], [8.5, 7.75, 3.38], [6.6, 6.01, 7.86], [5.12, 8.48, 7.95], [6.71, 2.33, 1.55], [8.25, 3.42, 6.96], [3.15, 4.85, 9.14], [3.38, 3.06, 0.99], [7.69, 7.14, 10.41], [3.24, 9.67, 5.31], [9.57, 3.37, 9.6], [3.48, 9.35, 2.27]]}}, "density": {"method": "The volume that VASP's r²SCAN+rVV10 gave after the learned potential's quench.", "known_error": "It was 4% from the measured density (root mean square) in 45 oxide glasses and dense films.", "g_per_cm3": 5.6}, "thermal_conductivity": {"method": "Calculated by the harmonic theory of Allen and Feldman, in r²SCAN+rVV10 without spin, by our plane-wave PAW DFT code. That relaxed the cell's atoms again at its volume, to 0.003 eV/Å, and found its force constants by perturbation theory, at 500 eV and Γ. They were interpolated to 4×4×4 wavevectors, with the long-ranged forces of the Born charges. A mode's diffusivity sums its couplings to the others by the heat flux, and we gave that sum's delta function a Gaussian's standard deviation of 0.97 meV, which is four spacings of the lower half of the modes. The modes have Bose–Einstein statistics, and the structure is frozen at every temperature. Anharmonicity, the long free paths of sound waves, any electrons' heat and a film's interfaces are left out.", "known_error": "It usually reads low, and it failed its check on films. For about 55 bulk oxide glasses at room temperature, it gave a median 0.8 of the measured value, and 0.65 to 1.1 for eight in ten. About a quarter of those were measured as diffusivities, which we multiplied by our own heat capacities. For 19 oxide and nitride films the median was 0.8 too, but that range was 0.5 to 1.6, and it predicted the changes between one laboratory's films no better than assuming none. In–Zn and In–Ga–Zn oxides read 0.45 to 0.75, and no oxide of Hf or Zr could be checked. Other temperatures are nearly unchecked, and the cold values can be much lower still, as Si₃N₄'s was at 100 K.", "cautions": ["Some of these results are doubtful; see the notes after them."], "at_300_k_w_per_m_k": 0.768, "along_x_y_and_z_at_300_k_w_per_m_k": [0.753, 0.831, 0.72], "by_temperature_w_per_m_k": {"100 K": 0.462, "150 K": 0.589, "200 K": 0.673, "250 K": 0.729, "300 K": 0.768, "400 K": 0.814, "500 K": 0.839, "600 K": 0.854}, "notes_on_the_results": {"cautions": ["In this cell, some interpolated modes away from Γ are imaginary, and are left out."]}}, "dielectric_response": {"method": "Perturbation theory in r²SCAN+rVV10 by our DFT code, on a shifted 2×2×2 mesh, with the ions' part from the harmonic modes at Γ. One soft mode can dominate that part in a cell.", "known_error": "These weren't themselves checked against measurements. In 356 oxide cells both constants were a median 2% above those of a method in VASP, whose static constant erred by about 25% against measured oxides. That one was 1.6 to 1.8 times too high for five of nine films with much La or Zr, and only 0.4 to 0.6 of the four highest measured constants, those of Nb₂O₅, SrTa₂O₆, LaLuO₃ and a bismuth borate.", "electronic_dielectric_constant": 4.1, "static_dielectric_constant": 17.3, "mean_born_charges_e": {"Ga": 2.76, "In": 3.18, "O": -2.03, "Zn": 2.11}}, "run_times": ["r²SCAN+rVV10 relaxation, perturbation theory with a field and Allen–Feldman sums in our DFT code (97 atoms): 622 s on 16 vCPUs (AMD EPYC)."]}